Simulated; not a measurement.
{"formula": "Na3Sb", "space_group": "P6_3/mmc", "property": "relaxed structure and ground state", "method": {"name": "rVV10", "program": "VASP 6.6.1", "in_general": "The crystal is relaxed with density functional theory in VASP, a plane-wave PAW code, using rVV10, a nonlocal van der Waals functional, with spin. DFT starts from a learned potential's guess (PET-MAD or PET-OMat) where that lies near the starting structure, and from the starting structure too where the guess goes far. A few collinear magnetic orders are tried wherever a moment survives, and the relaxation keeps the starting symmetry unless such an order lowers it. All this is at 0 K, for perfectly ordered crystals, without zero-point energy, spin–orbit coupling or a Hubbard U. VASP gives the energies, forces and stresses, and our own optimiser moves the atoms and the cell, with the stress corrected for the finite cutoff."}, "values": {"volume_Å3_per_atom": 29.46, "density_g_per_cm3": 2.69, "formation_energy_eV_per_atom": -0.461, "band_gap_eV": 0.36, "least_direct_gap_eV": 0.36, "magnetic_order": "none"}, "structure": {"cell": {"a": 5.352, "c": 9.502}, "sites": [["Na", "2b", 0, 0, 0.25], ["Na", "4f", "1/3", "2/3", 0.5825], ["Sb", "2c", "1/3", "2/3", 0.25]], "relaxed_in": "rVV10", "starting_structure": "a measured one from the Crystallography Open Database", "before_relaxation": {"space_group": "P6_3/mmc", "cell": {"a": 5.355, "c": 9.496}, "sites": [["Na", "2b", 0, 0, 0.25], ["Na", "4f", "1/3", "2/3", 0.583], ["Sb", "2c", "1/3", "2/3", 0.25]]}}, "measured": ["Measured at an unlisted temperature: a = 5.355 Å and c = 9.496 Å (Zeitschrift für Physikalische Chemie, Abteilung B: Chemie der Elementarprozesse, Aufbau der Materie 37, 323, 1937; COD 1010292). Cells that old were often given in kX units, and so may be 0.2% too short. The relaxed volume is 0.1% smaller. In the measured cell, the relaxed fractional coordinates put every atom within 0.01 Å of its measured place."], "notes_on_the_results": {"notes": ["Relaxed Na₃Sb: space group P6_3/mmc, 8 atoms in the primitive cell, 29.46 Å³ per atom, 2.69 g/cm³", "Neighbours: Na1 has 3 Sb at 3.09 Å and 6 Na at 3.48 Å. Na2 has 4 Sb (1 at 3.16 and 3 at 3.48 Å) and 7 Na (1 at 3.18, 3 at 3.46 and 3 at 3.48 Å). Sb has 11 Na (3 at 3.09, 2 at 3.16 and 6 at 3.48 Å).", "Formation energy: −0.461 eV per atom, from bcc Na (space group Im-3m) and rhombohedral Sb (space group R-3m).", "Magnetism: no moments survive from a start with parallel spins.", "Band gap (rVV10): 0.36 eV, direct, at Γ."]}, "run_times": {"this_calculation": ["VASP, rVV10 single point, 2 runs (8 atoms): 29 s (32 k-points, spin-polarised, light settings) and 51 s (144 k-points) on 16 vCPUs (AMD EPYC).", "The learned potential PET-OMat, finite-difference Hessian to precondition DFT's relaxation (8 atoms): 13 s on 4 vCPUs (AMD EPYC).", "VASP, rVV10 relaxation (8 atoms, 75 k-points, 3 steps): 84 s on 16 vCPUs (AMD EPYC).", "VASP, rVV10 single point with band energies (8 atoms, 144 k-points, bands at 67 k-points): 1.8 min on 16 vCPUs (AMD EPYC).", "Together these used 73 vCPU-minutes."]}}